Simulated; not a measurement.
{"formula": "Mn2N", "space_group": "Pbcn", "property": "orbital make-up of the electronic states", "method": {"name": "r²SCAN, with Löwdin's projections of the states", "program": "our DFT code", "known_error": "In our tests on 61 crystals, our DFT code and VASP agreed within 0.05 eV on a centre and 1 point on a share nine times in ten, but another choice of orbitals often changes a share by 10 to 60% of itself, and typically moves a centre by 0.1 eV, or by 0.3 for an early metal's d and 0.7 for a metal's p."}, "notes": ["Our DFT code projects the states on free atoms' orbitals, made orthogonal by Löwdin's method, and our own script averages over energy, so counts and shares are approximate.", "A shell's centre is the mean energy of the middle 80% of its filled states, over all its element's atoms, and its marks are the means around their 10% and 90% points. Its count includes its share of the bonds, so a formally empty shell has one too.", "What a shell has below the lowest energy that is counted, as in the 2s bands of N, O and F, is left out, so its count can be short.", "Energies are from the Fermi level, and states are counted down to −12 eV. A shell may have gaps between its marks, so its centre is a mean and needn't be a level. Weight in a distant band can pull a mark far out, and the centre too.", "Densities of states are of both spins, and are converged to about 5%, except beside narrow peaks and in dips. Those at the Fermi level are averaged over about 0.1 eV, so beside a steep edge they take in its tail.", "The rest of the states lies in shells that aren't named, such as most elements' outer s, or in no orbital, as between the atoms. Most metals' empty p shells aren't projected on, so their neighbours' counts and shares take in part of that weight.", "The remaining notes are on the crystal's structure and ground state.", "r²SCAN can give a metal moments that are too large, or that the real one lacks, and can choose the wrong order.", "r²SCAN's large moments on Mn made several metals' volumes over 5% too large in our tests."], "caution": "The crystal's structure or ground state is in some doubt; see the notes after the results.", "values": {"filled_shells": {"Mn 3d": {"electrons_per_atom": 5.5, "centre_eV": -3.19, "lower_mark_eV": -6.1, "upper_mark_eV": -1.0}, "N 2p": {"electrons_per_atom": 4.4, "centre_eV": -5.83, "lower_mark_eV": -7.5, "upper_mark_eV": -2.1}}, "states_at_the_fermi_level_per_eV_per_atom": 0.35, "mean_states_per_eV_per_atom_in_ranges_from_the_fermi_level": {"−1.5 to 0 eV": 0.51, "−0.3 to 0 eV": 0.45, "0 to 0.3 eV": 0.31, "0 to 1.5 eV": 0.55}, "shares_at_the_fermi_level_percent": {"Mn 3d": 76, "N 2p": 9, "the rest": 15}, "states_at_the_fermi_level_per_eV_per_atom_of_its_element": {"Mn 3d": 0.4, "N 2p": 0.09}}, "structure": {"cell": {"a": 4.64, "b": 5.755, "c": 4.985}, "sites": [["Mn", "8d", 0.2473, 0.1255, 0.0874], ["N", "4c", 0, 0.3705, 0.25]], "relaxed_in": "r²SCAN", "starting_structure": "a calculated one from the Materials Project"}, "ground_state": {"method": "r²SCAN", "program": "our DFT code", "energy_above_hull_meV_per_atom": 38, "magnetic_order": "antiferromagnetic"}, "notes_on_the_results": {"notes": ["Within 1.5 eV of the Fermi level the density of states, per eV and atom and averaged over about 0.1 eV, is highest (0.81) at the upper end of that range. Within 1.5 eV of the Fermi level it is lowest (0.28) at +0.10 eV.", "The remaining notes are on the crystal's structure and ground state.", "Another structure of this formula, one built by analogy in space group P4_2/mnm, lies 33 meV per atom below the crystal.", "A non-collinear magnetic order, of which none was calculated, is likely to be lower.", "In its magnetic order, a distortion strains the crystal by up to 0.3% and shifts atoms by up to 0.04 Å, which is averaged out in the structure that is given."]}, "run_times": {"this_property": ["Our DFT code, r²SCAN single point with density of states (24 atoms, 192 k-points, 1,176-point k-mesh for the density of states, spin-polarised): 2.6 min on 16 vCPUs (AMD EPYC)."]}}